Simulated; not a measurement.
{"formula": "La3RhIn3Si2", "space_group": "P-62m", "property": "optical response and colour of a metal", "method": {"name": "r²SCAN", "program": "dft", "known_error": "In our tests on 21 metals, its reflectance near 633 nm missed the measured one by 4 percentage points in the median, but by 19 to 28 in copper, TiN and AuAl₂, and in an earlier test by 38 in VN."}, "notes": ["The spectrum is that of independent particles, without local fields or spin–orbit coupling. The free electrons' damping isn't calculated, but taken as 0.1 eV. The transitions between bands are smeared by 0.1 eV, and their lifetimes, which would smooth peaks and dips, are left out.", "A reflectance is a flat surface's at normal incidence, and the colour is that of its mirror reflection in daylight. They and ε are means over polarisations. The film is free-standing and has that mean ε, and the sunlight is AM1.5G. The sphere is far smaller than the wavelength, and a value for a range is a mean over photon energy. The dip is the lowest clear local minimum from 390 to 750 nm, and its place is only rough.", "r²SCAN misplaces the f levels of La, so the transitions from or to them are unreliable.", "The lowest plasmon is taken as the first energy at which ε₁ rises through zero with an ε₂ under 2, or under 5 if that zero is sharp. The strongest peak of energy loss can lie far higher. Over 8 eV ε₁ often grazes zero, so the plasmon can be many eV wide, and another zero could have counted. Its energy hasn't been tested against measurement."], "values": {"unscreened_plasma_energy_of_free_electrons_eV": 2.37, "least_unscreened_plasma_energy_over_polarisations_eV": 2.05, "polarisation_of_plasmon_and_onset": "along c", "lowest_plasmon_eV": 12.97, "interband_onset_eV": null, "reflectance_percent": {"450 nm": 51, "550 nm": 49, "633 nm": 53, "650 nm": 53}, "permittivity_at_633_nm": {"ε1": 7.0, "ε2": 27}, "dip_in_reflectance": {"wavelength_nm": 540, "reflectance_percent": 49}, "interband_ε2": {"0.5 eV": 11, "0.75 eV": 15, "1 eV": 20, "1.25 eV": 20, "1.5 eV": 31, "2 eV": 26, "3 eV": 20, "5 eV": 7.0}, "colour_CIELAB": {"L*": 76, "a*": 3, "b*": 0, "C*": 3}, "sunlight_absorbed_by_an_opaque_piece_percent": 48, "daylight_through_a_10_nm_film_percent": 21, "width_of_hyperbolic_range_eV": 0.01, "absorption_of_a_small_sphere_in_water_um2_per_um3": {"400 to 700 nm": 11, "700 to 1350 nm": 3.4}, "mean_interband_ε2_from_800_to_2500_nm": 20}, "structure": {"cell": {"a": 7.467, "c": 4.507}, "sites": [["La", "3f", 0.4063, 0, 0], ["Rh", "1a", 0, 0, 0], ["In", "3g", 0.7613, 0, 0.5], ["Si", "2d", "1/3", "2/3", 0.5]], "relaxed_in": "r²SCAN", "starting_structure": "a calculated one from the Alexandria database"}, "ground_state": {"method": "r²SCAN", "program": "dft", "energy_above_hull_meV_per_atom": 78, "magnetic_order": "none"}, "notes_on_the_results": {"notes": ["The free electrons' plasma energy is 2.37 eV (2.0 across c and 2.9 along c). The plasmon is given for light polarised along c, where the crystal conducts best. That polarisation's ε₁ first rises through zero at 0.51 eV, but with an ε₂ of 7.3 that is too damped to count as a plasmon. The lowest zero that is sharp, or has little loss, is the plasmon at 12.97 eV.", "Up to 8 eV, the mean ε₂ of the transitions between bands has a local peak of 30 at 1.5 eV. For light polarised along c, the ε₂ of the transitions between bands is already over 1 at 0.3 eV, the lowest energy that is looked at, so no onset is given. A clear window, in which it stays under 1 just above the plasmon, is looked for only where the plasmon lies under 5 eV.", "At 633 nm, by axis, ε is 8.2 + 33i across c and 4.7 + 13i along c. Depending on the polarisation, it reflects 59% across c and 42% along c, a contrast of 17 points.", "The absorption of a small sphere of it in water has no strong, clear peak between 0.5 and 5 eV, but rises to 69 μm² per μm³ by 5 eV. The sphere's plasmon needs ε₁ near −3.5 and a small ε₂.", "From 4.80 eV to 5.50 eV, ε₁ is negative for one polarisation and positive for another, and that is the widest of several such stretches. But to count as hyperbolic it has to be larger in size than ε₂ in both, and no such range is 0.05 eV wide. Within that stretch it comes nearest at 5.00 eV, where ε is −5.1 + 6.6i across c and 0.72 + 7.8i along c."]}, "run_times": {"this_property": ["r²SCAN single point with independent-particle optics (9 atoms, 360 k-points, 152 bands, k·p interpolation between the k-points): 59 s on 4 vCPUs (AMD EPYC)."]}}